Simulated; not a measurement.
{"formula": "GaNbS2", "space_group": "P-6m2", "property": "Bader charges", "method": {"name": "r²SCAN, with Bader's analysis of the density", "program": "our DFT code", "known_error": "In our tests on over 100 crystals, our DFT code's and VASP's mean charges of an element differed by 0.01 e in the median, and by about 0.3 e at most, in perchlorates, where our DFT code's match a calculation with all the electrons."}, "notes": ["A Bader charge is not an oxidation state: in a salt it's usually smaller, and in an alloy it also counts how the atoms share the space.", "Our own script averages the atoms' charges, and gives any maximum of the density on a bond between two like atoms of a non-metal or metalloid to those atoms.", "Electrons between the atoms, as in an electride, count as an atom's unless the density has a maximum there."], "structure": {"cell": {"a": 3.348, "c": 7.627}, "sites": [["Ga", "1a", 0, 0, 0], ["Nb", "1b", 0, 0, 0.5], ["S", "2h", "1/3", "2/3", 0.2934]], "relaxed_in": "r²SCAN", "starting_structure": "a calculated one from the Alexandria database"}, "values": {"mean_charges_e": {"Ga": 0.56, "Nb": 1.52, "S": -1.04}, "mean_basin_volumes_Å3": {"Ga": 19.3, "Nb": 13.3, "S": 20.7}}, "ground_state": {"method": "r²SCAN", "program": "our DFT code", "energy_above_hull_meV_per_atom": 133, "magnetic_order": "none"}, "run_times": {"this_property": ["Our DFT code, r²SCAN single point with Bader charges (4 atoms, 3,600 k-points): 25 s on 4 vCPUs (Intel Xeon)."]}}